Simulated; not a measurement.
{"formula": "FeCo2Ir", "space_group": "P4/mmm", "property": "optical response and colour of a metal", "method": {"name": "r²SCAN", "program": "dft", "known_error": "In our tests on 21 metals, its reflectance near 633 nm missed the measured one by 4 percentage points in the median, but by 19 to 28 in copper, TiN and AuAl₂, and in an earlier test by 38 in VN."}, "notes": ["The spectrum is that of independent particles, without local fields or spin–orbit coupling. The free electrons' damping isn't calculated, but taken as 0.1 eV. The transitions between bands are smeared by 0.1 eV, and their lifetimes, which would smooth peaks and dips, are left out.", "A reflectance is a flat surface's at normal incidence, and the colour is that of its mirror reflection in daylight. They and ε are means over polarisations. The film is free-standing and has that mean ε, and the sunlight is AM1.5G. The sphere is far smaller than the wavelength, and a value for a range is a mean over photon energy. The dip is the lowest clear local minimum from 390 to 750 nm, and its place is only rough.", "These are the figures of the magnetic order that is given, and can change much with that order. The plasma energy and colour can be far off if the moments are false.", "The lowest plasmon is taken as the first energy at which ε₁ rises through zero with an ε₂ under 2, or under 5 if that zero is sharp. The strongest peak of energy loss can lie far higher. Over 8 eV ε₁ often grazes zero, so the plasmon can be many eV wide, and another zero could have counted. Its energy hasn't been tested against measurement.", "The remaining notes are on the crystal's structure and ground state.", "r²SCAN puts the magnetic metals Cr, Fe and Co too low in energy beside many of their compounds, so one that has been made can seem unstable, most of all where that element is among its competing phases.", "The magnetic orders were compared without spin–orbit coupling, which is strong on Ir, and can change which is lowest.", "r²SCAN can give a metal moments that are too large, or that the real one lacks, and can choose the wrong order."], "values": {"unscreened_plasma_energy_of_free_electrons_eV": 6.45, "least_unscreened_plasma_energy_over_polarisations_eV": 6.4, "polarisation_of_plasmon_and_onset": "none, as they are those of the mean ε", "lowest_plasmon_eV": 20.54, "interband_onset_eV": null, "reflectance_percent": {"450 nm": 61, "550 nm": 64, "633 nm": 66, "650 nm": 66}, "permittivity_at_633_nm": {"ε1": -9.7, "ε2": 29}, "dip_in_reflectance": {"wavelength_nm": 410, "reflectance_percent": 57}, "interband_ε2": {"0.5 eV": 39, "0.75 eV": 36, "1 eV": 39, "1.25 eV": 41, "1.5 eV": 34, "2 eV": 28, "3 eV": 16, "5 eV": 6.4}, "plasmonic_quality_−ε1/ε2_at_633_nm": 0.33, "colour_CIELAB": {"L*": 84, "a*": 0, "b*": 3, "C*": 3}, "sunlight_absorbed_by_an_opaque_piece_percent": 33, "daylight_through_a_10_nm_film_percent": 16, "width_of_hyperbolic_range_eV": 0.0, "absorption_of_a_small_sphere_in_water_um2_per_um3": {"400 to 700 nm": 12, "700 to 1350 nm": 3.7}, "mean_interband_ε2_from_800_to_2500_nm": 38}, "structure": {"cell": {"a": 3.639, "c": 3.715}, "sites": [["Fe", "1a", 0, 0, 0], ["Co", "2e", 0, 0.5, 0.5], ["Ir", "1c", 0.5, 0.5, 0]], "relaxed_in": "r²SCAN", "starting_structure": "a calculated one from the Alexandria database"}, "ground_state": {"method": "r²SCAN", "program": "dft", "energy_above_hull_meV_per_atom": 86, "magnetic_order": "ferromagnetic"}, "notes_on_the_results": {"notes": ["The free electrons' plasma energy is 6.45 eV (6.5 across c and 6.4 along c). The mean ε₁ first rises through zero at 7.50 eV, but with an ε₂ of 3.6 that is too damped to count as a plasmon. With such a loss a zero counts only if its width is under a fifth of its energy, and this one's width is more than that energy. The lowest zero that is sharp, or has little loss, is the plasmon at 20.54 eV.", "The mean ε₂ of the transitions between bands is already over 1 at 0.3 eV, the lowest energy that is looked at, so no onset is given. A clear window, in which it stays under 1 just above the plasmon, is looked for only where the plasmon lies under 5 eV.", "At 633 nm, depending on the polarisation, it reflects 64% across c and 69% along c, a contrast of 5 points.", "The absorption of a small sphere of it in water has no strong, clear peak between 0.5 and 5 eV, but rises to 82 μm² per μm³ by 5 eV. The sphere's plasmon needs ε₁ near −3.5 and a small ε₂.", "From 7.44 eV to 7.60 eV, ε₁ is negative for one polarisation and positive for another. But to count as hyperbolic it has to be larger in size than ε₂ in both, and no such range is 0.05 eV wide. Within that stretch it comes nearest at 7.52 eV, where ε is 0.07 + 3.7i across c and −0.11 + 3.6i along c."]}, "run_times": {"this_property": ["r²SCAN single point with independent-particle optics (4 atoms, 4,056 k-points, 2,028-point k-mesh for the optics, 76 bands, k·p interpolation between the k-points, spin-polarised): 3.1 min on 4 vCPUs (Intel Xeon)."]}}